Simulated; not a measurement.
{"formula": "Ag2SnSeS2", "space_group": "Cmc2_1", "property": "Seebeck coefficient against doping and temperature", "of": {"carriers": "electrons"}, "method": {"name": "Boltzmann equation at a constant relaxation time, on HSE06's bands with spin–orbit coupling, as our own script fitted them to its levels and r²SCAN's", "program": "The DFT code and BoltzTraP2 26.3.1", "known_error": "In our tests on 16 doped crystals with gaps under 1 eV in r²SCAN, it missed 66 measured coefficients by 20 μV/K in the median, and nine in ten by under 70."}, "notes": ["BoltzTraP2 interpolated the bands from 181 k-points that symmetry leaves distinct, and misses further points near the edges by about 1 meV.", "Each mass is that of one parabolic band with as many electrons and the same conductivity or Seebeck coefficient.", "The values without an axis are for grains of all orientations side by side.", "While one sign of carrier conducts, the coefficient depends on how the relaxation time changes with energy, and not on its length. The second set of values has scattering in proportion to the density of states, which in doped crystals missed measurements by more, nearly always falling short, and sometimes had the wrong sign.", "The highest power factor is sought among the dopings of 10¹⁷ to 10²¹ per cm³ that give the coefficient the carriers' own sign, and leave the Fermi level within 0.5 eV of the gap.", "Doping only moves the Fermi level in the static crystal's bands, which is crude at 10²¹ per cm³. Phonon drag and polarons are left out, and whether the crystal can be so doped or so heated isn't calculated.", "The remaining notes are on the crystal's structure and ground state.", "r²SCAN+rVV10 puts Cu's and Ag's filled d levels too high, so such a compound's gap is typically 0.6 to 1.1 eV too narrow, and can close."], "caution": "Some of these results are doubtful; see the notes after them.", "structure": {"cell": {"a": 12.276, "b": 7.176, "c": 6.844}, "sites": [["Ag", "8b", 0.174, 0.1447, 0], ["Sn", "4a", 0, 0.3287, 0.4623], ["Se", "4a", 0, 0.3275, 0.8449], ["S", "8b", 0.164, 0.1797, 0.3644]], "relaxed_in": "r²SCAN+rVV10", "starting_structure": "a calculated one from the Alexandria database"}, "values": {"net_doping_per_cm3": [1e+18, 1e+19, 1e+20, 1e+21], "seebeck_coefficient_microvolt_per_K": {"300 K": [-250, -93, -26, null], "600 K": [-342, -162, -53, null], "900 K": [-400, -214, -79, null]}, "seebeck_coefficient_with_scattering_by_density_of_states_microvolt_per_K": {"300 K": [-197, -52, -2, null], "600 K": [-281, -105, -7, null], "900 K": [-333, -148, -16, null]}, "seebeck_coefficient_by_axis_microvolt_per_K": {"a": {"300 K": [-250, -93, -25, null], "600 K": [-342, -162, -51, null], "900 K": [-399, -212, -75, null]}, "b": {"300 K": [-249, -92, -26, null], "600 K": [-342, -162, -53, null], "900 K": [-399, -214, -79, null]}, "c": {"300 K": [-250, -93, -27, null], "600 K": [-343, -163, -55, null], "900 K": [-400, -215, -82, null]}}, "conductivity_over_relaxation_time_1e18_per_ohm_m_s": {"300 K": [0.18, 1.6, 10, null], "600 K": [0.16, 1.5, 10, null], "900 K": [0.14, 1.3, 9.5, null]}, "conductivity_over_relaxation_time_by_axis_1e18_per_ohm_m_s": {"a": {"300 K": [0.15, 1.3, 8.5, null], "600 K": [0.13, 1.2, 8.2, null], "900 K": [0.12, 1.1, 7.7, null]}, "b": {"300 K": [0.16, 1.5, 9.4, null], "600 K": [0.15, 1.4, 9.1, null], "900 K": [0.13, 1.2, 8.6, null]}, "c": {"300 K": [0.22, 2.0, 13, null], "600 K": [0.2, 1.9, 13, null], "900 K": [0.18, 1.7, 12, null]}}, "undoped_seebeck_coefficient_microvolt_per_K": {"600 K": -635, "900 K": -419}, "undoped_seebeck_coefficient_with_scattering_by_density_of_states_microvolt_per_K": {"600 K": -846, "900 K": -549}, "undoped_seebeck_coefficient_by_axis_microvolt_per_K": {"a": {"600 K": -784, "900 K": -530}, "b": {"600 K": -589, "900 K": -390}, "c": {"600 K": -578, "900 K": -375}}, "undoped_conductivity_over_relaxation_time_1e18_per_ohm_m_s": {"600 K": 0.00024, "900 K": 0.013}, "undoped_conductivity_over_relaxation_time_by_axis_1e18_per_ohm_m_s": {"a": {"600 K": 0.00018, "900 K": 0.0098}, "b": {"600 K": 0.00022, "900 K": 0.012}, "c": {"600 K": 0.00031, "900 K": 0.017}}, "undoped_carriers_of_each_sign_per_cm3": {"600 K": 1300000000000000.0, "900 K": 7.8e+16}, "fermi_level_above_the_conduction_band_bottom_eV": {"300 K": [0.0, 0.1, 0.39, null], "600 K": [-0.07, 0.08, 0.38, null], "900 K": [-0.17, 0.03, 0.35, null]}, "conductivity_mass_in_electron_masses": {"300 K": [0.16, 0.17, 0.27, null], "600 K": [0.18, 0.19, 0.28, null], "900 K": [0.2, 0.21, 0.3, null]}, "seebeck_mass_in_electron_masses": {"300 K": [0.15, 0.15, 0.19, null], "600 K": [0.15, 0.16, 0.19, null], "900 K": [0.16, 0.17, 0.2, null]}, "highest_power_factor_over_relaxation_time_1e10_W_per_m_K2_s": {"300 K": 1.5, "600 K": 4.0, "900 K": 7.0}, "doping_at_that_power_factor_per_cm3": {"300 K": 5e+18, "600 K": 2e+19, "900 K": 3e+19}, "seebeck_coefficient_at_that_power_factor_microvolt_per_K": {"300 K": -136, "600 K": -135, "900 K": -140}, "gap_of_these_bands_eV": 1.04}, "ground_state": {"method": "r²SCAN+rVV10", "program": "dft", "energy_above_hull_meV_per_atom": 40, "magnetic_order": "none"}, "notes_on_the_results": {"notes": ["The bands are r²SCAN's, corrected by a fit to HSE06's own levels at 38 k-points. Near the edges the fit misses a point that is left out of it by about 3 meV, on average.", "The bands have a gap of 1.04 eV, against a gap of 0.45 eV in r²SCAN with spin–orbit coupling.", "Within 0.3 eV of their bottom, the conduction bands have minima at Γ (one valley).", "The undoped values hang on the gap, and the coefficient above all on the assumption that electrons and holes have the same relaxation time. At 600 and 900 K they hold only for a perfect crystal, since a real one's defects can outnumber so few carriers. At 600 K the coefficient can be tens of μV/K off, since the sums count no state over 18 kT from the Fermi level. At 300 K the gap is too wide for the sums to give them.", "A null Seebeck coefficient at one doping is where the Fermi level would lie over 0.5 eV beyond the gap, which wasn't calculated."]}, "run_times": {"this_property": ["r²SCAN single point, 2 runs (12 atoms): 15 s (36 k-points) and 34 s (128 k-points) on 4 vCPUs (AMD EPYC).", "r²SCAN single point with band energies (12 atoms, 96 k-points, bands at 92 k-points): 16 s on 16 vCPUs (AMD EPYC).", "r²SCAN single point with band energies (12 atoms, 96 k-points, bands at 4 k-points): 20 s on 4 vCPUs (AMD EPYC).", "r²SCAN+SOC single point with band energies, 6 runs (12 atoms, 72 k-points): from 21 s (bands at 8 k-points) to 62 s (bands at 66 k-points) on 16 vCPUs (AMD EPYC), summing to 4.3 min.", "Gaussian-process model of a hybrid's correction to the bands, 3 runs: 1 to 3 s each on 4 vCPUs (AMD EPYC), summing to 6 s.", "HSE06+SOC single point with band energies, 5 runs (12 atoms, 3×3×3 k-mesh, bands at 6 k-points, light settings): 2.0 to 5.5 min each on 32 vCPUs, summing to 16 min.", "BoltzTraP2, band interpolation and Boltzmann transport (12 atoms, 16 bands, 181 irreducible k-points): 9 s on 4 vCPUs (AMD EPYC).", "BoltzTraP2, band interpolation and search for valleys (12 atoms, 16 bands, 181 irreducible k-points): 7 s on 4 vCPUs (AMD EPYC).", "Together these used 9.9 vCPU-hours."]}}